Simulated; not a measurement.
{"formula": "Co2FeCl6", "space_group": "Ibam", "property": "magnetic ground state among collinear orders", "method": {"name": "r²SCAN+U+rVV10 (U = 2.3 eV on Co and 2.5 eV on Fe)", "program": "dft", "known_error": "On oxides and halides with a U in our tests, it told rightly whether a magnet has a net moment or is an antiferromagnet in 158 of 184, missed measured ordered moments by 0.3 μB on average, and gave an order to 10 of 11 that really have none. Its competing phases and elements may have used any of our builds. Put on one zero, their energies agreed within 0.13 meV per atom in nine of ten, but about one magnetic run in fifty ended in another state."}, "notes": ["The moments are spins alone, and a site's is that within a sphere whose radius is about 0.4 of its atom's shortest bond.", "In our tests on five chlorides and bromides, the gap in r²SCAN with a U was up to 1.5 eV too narrow."], "caution": "Some of these results are doubtful; see the notes after them.", "values": {"magnetic_order": "antiferromagnetic", "kind_of_order_is_decided_in_this_method": true, "net_moment_μB_per_formula_unit": 0.0, "site_moments_μB": {"Co": [2.57, -2.57], "Fe": [3.5, -3.5]}, "list_of_orders": [{"order": "the ground state's order (spins opposed in all of the Co–Co pairs at 3.54 Å, all of the Co–Fe pairs at 3.82 Å and none of the Co–Co pairs at 4.76 Å)", "energy_meV_per_magnetic_atom": -22}, {"order": "spins opposed in half of the Co–Co pairs at 3.54 Å, all of the Co–Fe pairs at 3.82 Å and none of the Co–Co pairs at 4.76 Å", "energy_meV_per_magnetic_atom": -18.2}, {"order": "Co opposed to Fe (spins opposed in none of the Co–Co pairs at 3.54 Å, all of the Co–Fe pairs at 3.82 Å and none of the Co–Co pairs at 4.76 Å)", "energy_meV_per_magnetic_atom": -15.2}, {"order": "parallel spins", "energy_meV_per_magnetic_atom": 0}]}, "structure": {"cell": {"a": 6.071, "b": 12.752, "c": 11.881}, "sites": [["Co", "8j", 0.1183, 0.1787, 0], ["Fe", "4a", 0, 0, 0.25], ["Cl", "8j", 0.2455, 0.348, 0], ["Cl", "16k", 0.2473, 0.3906, 0.3384]], "relaxed_in": "r²SCAN+U+rVV10 (U = 2.3 eV on Co and 2.5 eV on Fe)", "starting_structure": "a calculated one from the Alexandria database"}, "ground_state": {"method": "r²SCAN+U+rVV10", "program": "dft", "energy_above_hull_meV_per_atom": 93}, "notes_on_the_results": {"notes": ["By their coarse meshes of k-points, the list's energies can be several meV off.", "The crystal's relaxation moved far from the starting structure.", "The crystal's relaxation began in space group C2/c with 18 atoms in the primitive cell, and ended within 0.03 Å of the higher symmetry of space group Ibam.", "Spins are opposed in all of the Co–Co pairs at 3.54 Å and in all of the Co–Fe pairs at 3.81 Å. The spins form alternating (010) layers, 1.8 to 2.3 Å apart.", "This is the lowest state found from 25 collinear starts. The list's distances and energies, per Co or Fe atom, are from rougher runs with fewer k-points, on the structure relaxed from parallel spins. With the two compared states relaxed and with the full k-points, this state lies 22 meV per Co or Fe atom below parallel spins. The list leaves out further states, from −15.0 up.", "The electrons with a U may settle in several states, and this is the lowest that a search found in this cell."]}}